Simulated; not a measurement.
{"formula": "LiZnPO4", "space_group": "Pna2_1", "property": "Pockels effect", "method": {"name": "r²SCAN perturbation theory for χ⁽²⁾, the Raman tensors, the Born charges and the vibrations at Γ, in a clamped cell at 0 K and at low optical frequency", "program": "The DFT code, with our own scripts for combining those by Veithen, Gonze and Ghosez's formula", "known_error": "In our tests on ten bulk crystals with gaps over 1.5 eV in r²SCAN, a main entry was typically 16% from the measured one and 0.6 to 1.3 times it, but three or four times off against films of AlN and GaN, and other entries were rougher."}, "notes": ["r is in Voigt's notation, with x, y and z along a, b and c. Symmetry gives the entries that aren't listed, and all change sign in the inverted crystal.", "Each largest value is over all polarisations of the light and directions of the field. The field's sense, which isn't given, is the one that makes r positive, and its parts' signs follow that.", "A field E changes the refractive index n by −n³rE/2.", "r²SCAN can make the gap of an oxide of Zn far too narrow and the electrons' response too large, as in our tests it made ZnO's d₃₃ three times what Zu et al. (arXiv:2304.14532) measured.", "The remaining notes are on the crystal's structure and ground state.", "The gap in r²SCAN is typically 20 to 30% too narrow, by our tests."], "values": {"largest_r_pm_per_V": 1.04, "largest_n3r_pm_per_V": 4.36, "largest_n3r_over_the_permittivity_along_the_field_pm_per_V": 0.85, "of_the_largest_r": {"light_polarised": "at θ = 62° from z and φ = 90° from x", "field": "at θ = 41° from z and φ = 90° from x", "electrons_part_pm_per_V": 0.48, "ions_part_pm_per_V": 0.56, "clamped_permittivity_along_the_field": 5.22, "vibrations_that_give_most": [{"frequency_cm-1": 172, "part_pm_per_V": 0.2, "kinetic_energy": "67% on O and 26% on Zn"}]}, "of_the_largest_n3r_over_the_permittivity": {"light_polarised": "at θ = 72° from z and φ = 90° from x", "field": "at θ = 24° from z and φ = 90° from x", "refractive_index": 1.612, "r_pm_per_V": 1.03, "electrons_part_pm_per_V": 0.45, "ions_part_pm_per_V": 0.57, "clamped_permittivity_along_the_field": 5.08, "vibrations_that_give_most": [{"frequency_cm-1": 172, "part_pm_per_V": 0.29, "kinetic_energy": "67% on O and 26% on Zn"}, {"frequency_cm-1": 437, "part_pm_per_V": -0.11, "kinetic_energy": "83% on Li and 12% on O"}]}, "r_pm_per_V": {"r23": -1.0, "r51": 0.89, "r42": -0.83, "r13": 0.81, "r33": -0.01}, "electrons_parts_pm_per_V": {"r23": -0.43, "r51": 0.38, "r42": -0.43, "r13": 0.37, "r33": 0.02}, "ions_parts_pm_per_V": {"r23": -0.58, "r51": 0.52, "r42": -0.4, "r13": 0.44, "r33": -0.03}, "refractive_indices_for_light_polarised": {"along a": 1.611, "along b": 1.613, "along c": 1.601}}, "structure": {"cell": {"a": 10.007, "b": 4.96, "c": 6.652}, "sites": [["Li", "4a", 0.1546, 0.1848, 0], ["Zn", "4a", 0.1551, 0.1851, 0.5004], ["P", "4a", 0.0935, 0.6833, 0.7502], ["O", "4a", 0.0559, 0.2433, 0.2519], ["O", "4a", 0.1143, 0.3749, 0.7492], ["O", "4a", 0.1594, 0.7988, 0.5588], ["O", "4a", 0.1603, 0.8003, 0.94]], "relaxed_in": "r²SCAN", "starting_structure": "a calculated one from the Materials Project"}, "ground_state": {"method": "r²SCAN", "program": "dft", "energy_above_hull_meV_per_atom": 0, "magnetic_order": "none"}, "notes_on_the_results": {"notes": ["The electrons' response keeps r²SCAN's own gap, which is about 4.9 eV on its k-mesh, though a mesh can miss the band edges. The cell is clamped, as above its acoustic resonances, so the part that a piezoelectric strain adds is left out.", "The product n³r is largest for about the same light and field as r."]}, "run_times": {"this_property": ["r²SCAN DFPT Raman tensors and χ⁽²⁾ with their ground state (28 atoms, 24 k-points, further k-points of its own for the field's response): 84 s on 16 vCPUs (Intel Xeon).", "r²SCAN DFPT Γ-point phonons, permittivity and Born charges with their ground state (28 atoms, 36 k-points, further k-points of its own for the field's response): 1.9 min on 16 vCPUs (Intel Xeon).", "Together these used 53 vCPU-minutes."]}}